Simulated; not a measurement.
{"fragment": "cyclo[C(CH3)CH2CH2CH2CH]", "formula": "C6H10", "face": "ZrSi₂(021)", "about": "Part of a network of reactions for the thermal atomic layer deposition of ZrSi2 on itself. The slab was cut from the crystal at rev-vdW-DF2's lattice (a = 3.698, b = 14.789, c = 3.674 Å), and is 8.9 Å thick, with its lowest 56% of atoms held and Si outermost. In rev-vdW-DF2 it had the lowest surface energy, by only 2.8%, of 36 endings of 9 low-index faces that aren't polar, each in its smallest cell, at chemical potentials midway between those of the film's equilibria with its two neighbouring solids. In rev-vdW-DF2's tests of this slab with Cl, CO and an adatom, a finer k-mesh than the energies' moved an energy of adsorption by up to 0.02 eV (1.3%), a wider cell (where the site was the same) by 0.03 eV (2.3%), and more held layers by 0.10 eV (7.1%), where the percentages are of those energies' mean size. By rev-vdW-DF2's static energies this ending would take up more Si even at the film's Si-poor limit, so a lone fragment here binds to a face that would probably be partly covered.", "method": "Plane-wave PAW DFT. rev-vdW-DF2 made the structures and vibrations, from starts that learned potentials proposed, and r²SCAN+rVV10, optB88-vdW and RPBE are single points on those structures. optB88-vdW is close kin to rev-vdW-DF2, so their agreement shows little, and RPBE has no dispersion, so it binds large fragments too weakly. A star marks what is adsorbed. Each fragment is alone in its cell on a clean face, where a film that grows is crowded and rough. Energies are electronic, with no zero-point energy unless they say so. The slab is Zr18Si36, with its lowest 30 atoms held, in a cell of 0.92 nm² by 27.5 Å, with a dipole correction. Its k-mesh is 2×2 shifted for structures and 3×3 for energies, which are extrapolated from a Gaussian smearing of 0.2 eV. Each energy had a search for lower electronic states. rev-vdW-DF2's also tested for a magnet, and the other methods have spin only where it found one. Free molecules and solids were relaxed in rev-vdW-DF2 too, in cells and meshes of their own, and each method has one cutoff for them and the slab. Atoms count as bonded within 1.22 times the sum of their covalent radii plus 0.1 Å, and hollows of different stacking aren't told apart. Wavenumbers are with the slab held still, so by the reduced mass the stretch of a bond to one of its atoms is too low, by up to about half where that atom is much the lighter.", "search": "The learned potential PET-MAD relaxed 112 starts, which were made by docking it at random sites. It then tried 96 changes to the lowest. Another learned potential relaxed 144 more starts. DFT relaxed 5 of the proposed structures.", "known_errors": ["Against 9 binding energies of H, O and small molecules on Ru, Rh and Ir, derived from measurements, the mean absolute error was 0.33 eV (29% of the mean size) in rev-vdW-DF2, 0.49 (43%) in r²SCAN+rVV10, 0.33 (29%) in optB88-vdW and 0.29 (25%) in RPBE. In rev-vdW-DF2, all of them were too strong. RPBE's error is mostly that of NH₃ and two alkanes, which it binds too weakly or not at all. In rev-vdW-DF2, 7 differences between them of over 0.2 eV (0.61 on average) were 25% off, and 100% had the right sign. So rev-vdW-DF2 missed our pass mark (0.2 eV and 25%, with differences under 50% off and 85% right in sign). Trends between faces are barely tested. No measured case had a halogen, a precursor or a large ligand, or was on Mo or a compound.", "A random 75 early fragments were searched again, about three times as hard and from another seed. In rev-vdW-DF2 that found a state over 0.1 eV lower (3% of a mean formation energy) in 6 of them, by at most 0.8 eV. The larger ones among them had had about 50 to 65 starts on PET-MAD, where later ones have 112."], "adsorption_energy_eV": {"reaction": "cyclo[C(CH3)CH2CH2CH2CH](g) → cyclo[C(CH3)CH2CH2CH2CH]*", "rev-vdW-DF2": -1.07, "r²SCAN+rVV10": -1.24, "optB88-vdW": -1.07, "RPBE": 0.25, "range": "1.49 eV, 164% of their mean size (0.17 eV without RPBE)", "signs": "differ, but only by RPBE's"}, "formation_energy_eV": {"reaction": "6 CH4(g) → cyclo[C(CH3)CH2CH2CH2CH]* + 7 H2(g)", "rev-vdW-DF2": 4.17, "r²SCAN+rVV10": 4.7, "optB88-vdW": 4.18, "RPBE": 6.22, "range": "2.05 eV, 43% of their mean size (0.53 eV without RPBE)", "signs": "agree"}, "desorption": {"about": "Whole, by detailed balance with an ideal gas, assuming that every collision sticks with no barrier, on 15 sites a nm². It may react sooner. The adsorbate's atoms vibrate harmonically on a rigid slab, with imaginary modes and those under 50 cm⁻¹ raised to that, which understates the entropy of what is loosely bound.", "°C": [200, 300, 400], "rev-vdW-DF2_zero_point_change_on_adsorbing_eV": 0.0, "free_energy_of_adsorption_at_10_Pa_eV": {"rev-vdW-DF2": [0.3, 0.58, 0.86], "r²SCAN+rVV10": [0.13, 0.42, 0.69], "optB88-vdW": [0.3, 0.59, 0.86]}, "log10_rate_constant_per_s": {"rev-vdW-DF2": [7.1, 9.0, 10.3], "r²SCAN+rVV10": [5.4, 7.6, 9.1], "optB88-vdW": [7.2, 9.1, 10.3], "range": [1.8, 1.5, 1.2]}, "unbound_at_this_structure_or_too_weakly_bound_for_a_rate_in": ["RPBE"]}, "in_rev-vdW-DF2": {"bonded": "C to 1 Si (×2)", "bonds_to_the_slab_Å": {"C5–Si(s)": [2.01], "C6–Si(s)": [1.97]}, "own_bonds_Å": {"C1–C5": 1.54, "C5–C6": 1.59, "C6–C8": 1.56, "C8–C11": 1.55, "C5–C14": 1.54, "C11–C14": 1.54}, "bader_charge_e": -1.18, "bader_charges_e": {"C1": 0.01, "C5": -0.5, "C6": -0.61, "C8": 0.03, "C11": 0.04, "C14": 0.03}, "work_function_eV": {"clean": 4.95, "with_it": 4.08}, "largest_move_of_a_slab_atom_Å": 0.26, "wavenumbers_cm-1": "39 55 122 152 198 215 238 269 303 399 543 598 683 775 782 823 877 888 939 960 1003 1029 1049 1065 1137 1140 1165 1217 1233 1270 1276 1284 1348 1403 1413 1435 1447 1457 2670 2848 2864 2928 2939 2953 2970 2972 2983 2997", "poses_and_their_eV_above_it_on_the_structures_mesh": [["C to 1 Si (×2)", 0.0], ["C to 1 Si (×2)", 0.04], ["no bond to the slab", 0.43], ["no bond to the slab", 0.47]], "structure_Å": "C1 0.00 0.00 2.03; H2 -0.79 0.55 1.48; H3 -0.46 -0.27 3.00; H4 0.83 0.70 2.22; C5 0.50 -1.24 1.26; C6 -0.68 -2.29 1.07; H7 -1.63 -1.69 1.00; C8 -0.72 -3.13 2.38; H9 -1.61 -2.89 2.97; H10 -0.78 -4.21 2.16; C11 0.58 -2.80 3.15; H12 1.08 -3.70 3.54; H13 0.37 -2.15 4.02; C14 1.47 -2.05 2.14; H15 2.01 -2.79 1.52; H16 2.24 -1.42 2.61; Si(s) 1.41 -0.65 -0.43; Si(s) -0.42 -3.41 -0.53"}, "run_times": ["a search for a fragment's poses with the learned potential PET-MAD (70 atoms): 605 s on 16 vCPUs (AMD EPYC).", "relaxations with a learned potential, and not DFT (70 atoms): 22 s on one shared H100.", "rev-vdW-DF2 relaxation of a slab, 6 runs (54 to 70 atoms): 18 to 349 s each on 16 vCPUs (AMD EPYC, Intel Xeon).", "rev-vdW-DF2 single point on a slab, with a search for lower electronic states, 3 runs (54 to 70 atoms): 10 to 330 s each on 16 vCPUs (AMD EPYC, Intel Xeon).", "r²SCAN+rVV10 single point on a slab, with a search for lower electronic states, 2 runs (54 to 70 atoms): 81 to 227 s each on 16 vCPUs (AMD EPYC, Intel Xeon).", "optB88-vdW single point on a slab, with a search for lower electronic states, 2 runs (54 to 70 atoms): 44 to 75 s each on 16 vCPUs (Intel Xeon).", "RPBE single point on a slab, with a search for lower electronic states, 2 runs (54 to 70 atoms): 30 to 42 s each on 16 vCPUs (AMD EPYC, Intel Xeon).", "rev-vdW-DF2 force constants of an adsorbate by finite differences in the DFT code, 3 runs (70 atoms): 477 to 886 s each on 16 vCPUs (Intel Xeon)."]}